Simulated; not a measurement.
{"formula": "La6RuSn2", "space_group": "P-62m", "property": "magnetic moments under pressure", "method": {"name": "r²SCAN, from cells of slightly less and more volume with the shape and atoms relaxed, at 0 K", "program": "dft", "known_error": "In our tests of r²SCAN on three strongly magnetic metals, the net moment's fall with pressure was within 12% of the measured one in two of them, but three times too small in YFe₂, and in 29 crystals whose d ln m/d ln V was 1 or more, another meta-GGA found no magnetic order in half, and typically differed by a factor of two in the rest."}, "notes": ["The values leave out spin–orbit coupling.", "The remaining notes are on the crystal's structure and ground state.", "r²SCAN can give a metal moments that are too large, or that the real one lacks, and can choose the wrong order."], "caution": "Some of these results are doubtful; see the notes after them.", "structure": {"cell": {"a": 8.46, "c": 4.559}, "sites": [["La", "3f", 0.4183, 0, 0], ["La", "3g", 0.774, 0, 0.5], ["Ru", "1a", 0, 0, 0], ["Sn", "2d", "1/3", "2/3", 0.5]], "relaxed_in": "r²SCAN", "starting_structure": "a calculated one from the Alexandria database"}, "values": {"log_moment_slope_with_log_volume": null, "hydrostatic_bulk_modulus_GPa": null}, "ground_state": {"method": "r²SCAN", "program": "dft", "energy_above_hull_meV_per_atom": 58, "magnetic_order": "ferromagnetic", "kind_of_order_is_decided_in_this_method": false}, "notes_on_the_results": {"notes": ["Under pressure the cell's shape doesn't follow smoothly, so the numbers that follow may be far off, and don't count as results. With 2% less and more volume (steps of 0.02 in ln V), and the shape and atoms relaxed, in the same magnetic order, the pressure changes by +0.93 and −0.95 GPa, which is a bulk modulus of 47.0 GPa. Each 1% of volume changes a by 0.39% and c by 0.22%. The moments are lost when squeezed, so no slope is given. From the squeezed cell to the stretched one, the integral of the spin density's size is 0.000, 0.158 and 0.192 μB per atom.", "Its elastic constants didn't settle whether the structure is mechanically stable, and these results are for it with its symmetry kept."]}, "run_times": {"this_property": ["r²SCAN relaxation in a fixed cell, 10 runs (9 atoms, 396 k-points, spin-polarised): from 60 s (3 steps) to 3.1 min (5 steps) on 16 vCPUs, summing to 18 min."]}}